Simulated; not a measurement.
{"formula": "Y2Rh5InSi2", "space_group": "P4/mbm", "property": "relaxed structure and formation energy", "method": {"name": "r²SCAN", "program": "dft", "known_error": "On alloys and other crystals with few anions or none in our tests, it missed measured formation enthalpies by 0.05 eV per atom and volumes by 1.5% on average. Its competing phases and elements may have used any of our builds. Put on one zero, their energies agreed within 0.13 meV per atom in nine of ten, but about one magnetic run in fifty ended in another state."}, "notes": ["A learned potential took the relaxation's first steps, and DFT finished it. No distortion of lower symmetry was looked for, except any that an order of spins or orbitals brings, so the crystal may be unstable against one.", "The hull is built from a list of measured and predicted phases of these elements, in the same method. Most of those were relaxed by a learned potential and then loosely by DFT, which in a few left the potential's cell as it was.", "In our tests the cohesive energies of 22 transition metals missed by 0.4 eV per atom on average, and a compound carries its elements' errors in proportion.", "The states at the Fermi level are averaged over about 0.1 eV.", "A label such as Rh1 counts that element's sites, in the structure's order.", "The formation energy is relative to hcp Y (ferromagnetic in r²SCAN, unlike the real metal; the moments lower that metal by about 40 meV per Y atom), fcc Rh, tetragonal In and diamond Si.", "Our list of phases has no other structure of this formula, so none was compared."], "values": {"formation_energy_eV_per_atom": -1.006, "energy_above_hull_meV_per_atom": 0, "cohesive_energy_eV_per_atom": 5.72, "band_gap_eV": 0.0, "states_at_fermi_level_per_eV_per_atom": 0.28, "unenhanced_sommerfeld_coefficient_mJ_per_K2_per_mol_of_atoms": 0.66, "density_g_per_cm3": 8.61, "volume_Å3_per_atom": 16.65, "magnetic_order": "none", "dimensions_of_bonding": 3, "is_polar": false, "nearest_neighbours_Å": {"Rh–Si": 2.39, "Y–Si": 2.8, "Rh–In": 2.84}, "neighbours": {"Y": "3 Si (1 at 2.80 and 2 at 2.96 Å), 10 Rh (2 at 2.99, 4 at 3.07 and 4 at 3.14 Å) and 2 Y at 3.49 Å", "Rh1": "4 Si at 2.42 Å, 4 Rh at 2.83 Å and 4 Y at 2.99 Å", "Rh2": "2 Si at 2.39 Å (94° apart), 2 Rh at 2.83 and 2.92 Å, 2 In at 2.84 Å and 4 Y (2 at 3.07 and 2 at 3.14 Å)", "In": "8 Rh at 2.84 Å [cube]", "Si": "6 Rh (4 at 2.39 and 2 at 2.42 Å) and 3 Y (1 at 2.80 and 2 at 2.96 Å)"}, "shortest_distances_of_other_pairs_Å": {"Si–Si": 3.37, "In–In": 3.49, "Y–In": 3.61, "In–Si": 3.88}, "lowest_mixture_of_other_formulas": [{"formula": "YRh3Si2", "space_group": "Imma", "share_of_atoms": 0.6, "formation_energy_eV_per_atom": -1.132, "structure_is_from": "the Materials Project"}, {"formula": "YRh2In", "space_group": "Fm-3m", "share_of_atoms": 0.4, "formation_energy_eV_per_atom": -0.81, "structure_is_from": "the Materials Project"}], "energy_above_that_mixture_meV_per_atom": -3}, "structure": {"cell": {"a": 9.775, "c": 3.486}, "sites": [["Y", "4g", 0.1758, 0.6758, 0], ["Rh", "2c", 0, 0.5, 0.5], ["Rh", "8j", 0.0698, 0.2188, 0.5], ["In", "2a", 0, 0, 0], ["Si", "4g", 0.3781, 0.8781, 0]], "relaxed_in": "r²SCAN", "before_relaxation": {"source": "a calculated one from the Alexandria database", "space_group": "P4/mbm", "cell": {"a": 9.832, "c": 3.516}, "sites": [["Y", "4g", 0.1757, 0.6757, 0], ["Rh", "2c", 0, 0.5, 0.5], ["Rh", "8j", 0.0695, 0.2179, 0.5], ["In", "2a", 0, 0, 0], ["Si", "4g", 0.3781, 0.8781, 0]]}}, "notes_on_the_results": {"notes": ["The relaxed crystal is itself among the listed phases, one from Alexandria.", "No lower state came from starting with parallel spins.", "Its electrons could fill whole bands, but these overlap the next by at least 1.78 eV."]}, "run_times": {"relaxation_and_ground_state": ["The learned potential PET-MAD, first guess at the structure, which DFT may not use (20 atoms): 13 s on 4 vCPUs (AMD EPYC).", "r²SCAN single point, 4 runs (20 atoms): from 27 s (90 k-points, light settings) to 59 s (90 k-points, spin-polarised, light settings) on 4 vCPUs (Intel Xeon), summing to 3.0 min.", "r²SCAN single point (20 atoms, 252 k-points): 24 s on 16 vCPUs (Intel Xeon).", "r²SCAN relaxation, 2 runs (20 atoms): 21 s (108 k-points, 6 steps) and 25 s (252 k-points, 3 steps) on 16 vCPUs (Intel Xeon).", "r²SCAN single point with band energies (20 atoms, 126 k-points, bands at 96 k-points): 25 s on 16 vCPUs (Intel Xeon).", "Together these used 38 vCPU-minutes."]}}